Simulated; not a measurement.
{"formula": "PbMgSi2O6", "space_group": "C2/c", "property": "relaxed structure and formation energy", "method": {"name": "r²SCAN", "program": "dft", "known_error": "On oxides and halides in our tests, it missed measured formation enthalpies by 0.07 eV per atom and volumes by 1% on average. Its competing phases and elements may have used any of our builds. Put on one zero, their energies agreed within 0.13 meV per atom in nine of ten, but about one magnetic run in fifty ended in another state."}, "notes": ["A learned potential took the relaxation's first steps, and DFT finished it. No distortion of lower symmetry was looked for, except any that an order of spins or orbitals brings, so the crystal may be unstable against one.", "The values with spin–orbit coupling rest on a further run, with no atom moved. All the others leave it out. In our tests on four compounds of Pb, formation energies lay 0.12 eV per atom below measured enthalpies on average without the coupling, and 0.03 below with it.", "The hull is built from a list of measured and predicted phases of these elements, in the same method. Most of those were relaxed by a learned potential and then loosely by DFT, which in a few left the potential's cell as it was.", "Without spin–orbit coupling, which lowers free atoms of Tl, Pb, Bi and Po, the cohesive energy is too high.", "A label such as O1 counts that element's sites, in the structure's order.", "The formation energy is relative to fcc Pb, hcp Mg, diamond Si and O₂ molecules.", "Our list of phases has no other structure of this formula, so none was compared.", "The gap in r²SCAN is typically 20 to 30% too narrow, by our tests.", "With spin–orbit coupling a gap in r²SCAN is usually too narrow, so it needn't be nearer the real one than the gap without."], "values": {"formation_energy_eV_per_atom": -2.707, "energy_above_hull_meV_per_atom": 12, "cohesive_energy_eV_per_atom": 5.8, "band_gap_eV": 4.39, "gap_is_direct": true, "least_direct_gap_eV": 4.39, "density_g_per_cm3": 5.39, "volume_Å3_per_atom": 11.81, "magnetic_order": "none", "formation_energy_with_spin_orbit_eV_per_atom": -2.674, "band_gap_with_spin_orbit_eV": 4.02, "least_direct_gap_with_spin_orbit_eV": 4.02, "dimensions_of_bonding": 3, "is_polar": false, "nearest_neighbours_Å": {"Si–O": 1.6, "Mg–O": 2.08, "Pb–O": 2.42}, "neighbours": {"Pb": "8 O at 2.42 to 2.87 Å", "Mg": "6 O (2 at 2.08, 2 at 2.11 and 2 at 2.15 Å) [MgO₆ octahedron, angles 81 to 99°]", "Si": "4 O at 1.60 to 1.68 Å [SiO₄ tetrahedron, angles 106 to 119°]", "O1": "1 Si at 1.62 Å, 2 Mg at 2.08 and 2.15 Å and 1 Pb at 2.42 Å", "O2": "1 Si at 1.60 Å, 1 Mg at 2.11 Å and 1 Pb at 2.53 Å", "O3": "2 Si at 1.66 and 1.68 Å (141° apart) and 2 Pb at 2.77 and 2.87 Å"}, "shortest_distances_of_other_pairs_Å": {"Si–Si": 3.14, "Mg–Mg": 3.2, "Mg–Si": 3.22, "Pb–Mg": 3.23, "Pb–Si": 3.29}, "lowest_mixture_of_other_formulas": [{"formula": "MgSiO3", "space_group": "P2_1/c", "share_of_atoms": 0.5, "formation_energy_eV_per_atom": -3.069, "structure_is_from": "the Materials Project"}, {"formula": "PbSiO3", "space_group": "P2/c", "share_of_atoms": 0.5, "formation_energy_eV_per_atom": -2.371, "structure_is_from": "the Materials Project"}], "energy_above_that_mixture_meV_per_atom": 12}, "structure": {"cell": {"a": 9.913, "b": 9.239, "c": 5.342, "beta": 105.07}, "sites": [["Pb", "4e", 0, 0.2072, 0.25], ["Mg", "4e", 0, 0.5957, 0.25], ["Si", "8f", 0.2179, 0.0897, 0.7859], ["O", "8f", 0.1129, 0.4204, 0.135], ["O", "8f", 0.1452, 0.2442, 0.7117], ["O", "8f", 0.1619, 0.0144, 0.0224]], "relaxed_in": "r²SCAN", "before_relaxation": {"source": "a calculated one from the Alexandria database", "space_group": "C2/c", "cell": {"a": 10.049, "b": 9.343, "c": 5.4, "beta": 105.28}, "sites": [["Pb", "4e", 0, 0.2062, 0.25], ["Mg", "4e", 0, 0.5965, 0.25], ["Si", "8f", 0.2184, 0.0898, 0.7859], ["O", "8f", 0.1128, 0.4199, 0.1344], ["O", "8f", 0.1444, 0.243, 0.7107], ["O", "8f", 0.1625, 0.0145, 0.0221]]}}, "notes_on_the_results": {"notes": ["Through its 8 O, Pb shares edges with 2 Pb, 3 Mg and 4 Si, and corners with 4 Si. Through its 6 O, Mg shares edges with 3 Pb and 2 Mg, and corners with 6 Si. Through its 4 O, Si shares edges with 2 Pb, and corners with 2 Pb, 3 Mg and 2 Si (Si–O–Si 141°).", "No moments survive from a start with parallel spins.", "The band gap is direct, at the zone-boundary point k = (1, 0, 0). Here k is in the reciprocal axes of the conventional cell."]}, "run_times": {"relaxation_and_ground_state": ["The learned potential PET-MAD, first guess at the structure, which DFT may not use (20 atoms): 16 s on 4 vCPUs (AMD EPYC).", "r²SCAN single point, 2 runs (20 atoms): 11 s (30 k-points) and 17 s (40 k-points, spin-polarised) on 4 vCPUs (Intel Xeon).", "r²SCAN single point (20 atoms, 180 k-points): 16 s on 16 vCPUs (Intel Xeon).", "r²SCAN relaxation (20 atoms, 40 k-points, 6 steps): 10 s on 16 vCPUs (Intel Xeon).", "r²SCAN single point with band energies (20 atoms, 40 k-points, bands at 96 k-points): 6 s on 16 vCPUs (AMD EPYC).", "r²SCAN single point with band energies (20 atoms, 40 k-points, bands at 5 k-points): 11 s on 4 vCPUs (Intel Xeon).", "r²SCAN+SOC single point with band energies, 2 runs (20 atoms, 30 k-points): 19 s (with a search for the band edges over many further k-points) and 20 s (bands at 11 k-points) on 16 vCPUs (Intel Xeon).", "Together these used 23 vCPU-minutes."]}}